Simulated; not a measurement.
{"formula": "SiO2", "space_group": "C2/c", "property": "point defect", "of": {"defect": "C on O's site", "site": ["O", "8f", 0.2343, 0.3536, 0.6721]}, "method": {"name": "HSE06 supercell at one k-point, with the atoms held where r²SCAN left them after a search in PBEsol, and corrected for its size", "program": "VASP 6.6.1, with our DFT code for the band gap and the permittivities, and pydefect 0.10.1 for the correction"}, "notes": ["Each charge's spin was chosen at a k-point that splits degenerate levels, and in PBEsol unless another came close there, so a higher one may be the true one. Only the nearest neighbours are listed, so longer bonds may be left out.", "The remaining notes are on the crystal's structure and ground state.", "The measured crystal that matches it was made under high pressure, and may be only metastable at normal pressure.", "A real form can lie above another if it is made at high pressure or temperature. DFT can also misrank two forms, as r²SCAN puts rutile above anatase, and hcp Co above bcc.", "The gap in r²SCAN is typically 20 to 30% too narrow, by our tests."], "caution": "Some of these results are doubtful; see the notes after them.", "values": {"host_band_gap_eV": 7.71, "stable_charges": [2, 1, 0, -2], "further_charges_may_be_stable": true, "transition_levels": [{"charges": "+2/+1", "above_valence_band_eV": 0.66, "below_conduction_band_eV": 7.04}, {"charges": "+1/0", "above_valence_band_eV": 2.41, "below_conduction_band_eV": 5.29}, {"charges": "0/-2", "above_valence_band_eV": 5.01, "below_conduction_band_eV": 2.69}]}, "structure": {"cell": {"a": 7.148, "b": 12.396, "c": 7.134, "beta": 119.56}, "sites": [["Si", "8f", 0.1822, 0.1415, 0.0725], ["Si", "8f", 0.216, 0.4081, 0.4588], ["O", "4c", 0.25, 0.25, 0], ["O", "4e", 0, 0.3659, 0.25], ["O", "8f", 0.0759, 0.1261, 0.5606], ["O", "8f", 0.209, 0.4617, 0.977], ["O", "8f", 0.2343, 0.3536, 0.6721]], "relaxed_in": "r²SCAN", "starting_structure": "a measured one from the Crystallography Open Database"}, "ground_state": {"method": "r²SCAN", "program": "our DFT code", "energy_above_hull_meV_per_atom": 14, "magnetic_order": "none"}, "notes_on_the_results": {"notes": ["Charges from +2 to −2 were calculated, in a supercell of 96 atoms whose images lie 11.3 Å apart. There, at one mean-value k-point, away from Γ, VASP relaxed 20 defect structures with PBEsol, and then, with r²SCAN, the best at each charge that the defect held. A relaxation stops, often at its first step in the second functional, once it is predicted to gain under 4 meV more in the first or 8 meV in the second, and that gain is counted. One that runs out of steps may have up to 50 meV left. The size correction (after Kumagai and Oba) uses a static permittivity of 5.0 to 5.2 by axis. Of three sites it is on the one that is lowest at a charge of −2, by 0.23 and 2.53 eV in PBEsol. Its other charges were started only there, and on another site its levels may differ. Of the five sites that O has, only three were calculated.", "VASP then ran HSE06 on five of the defect's structures and on the perfect cell, with the atoms held. Those are the states that were stable in r²SCAN or might become so, and the hybrid hasn't tested any other charge. The valence-band top is the perfect cell's highest level, moved by r²SCAN's step from its k-point to the true top, and the gap of 7.7 eV is HSE06's by our DFT code.", "As the Fermi level rises through the gap, the defect's charge goes from +2 to +1, then 0, then −2. (+2/+1) lies 0.66 eV above the valence-band top and 7.04 eV below the conduction-band bottom. (+1/0) lies 2.41 eV above the valence-band top and 5.29 eV below the conduction-band bottom. (0/−2) lies 5.01 eV above the valence-band top and 2.69 eV below the conduction-band bottom. It takes more than one electron at once, but there the charge −1 lies 0.07 eV higher, so near that a negative U isn't shown.", "Counting from the valence-band top, the study from r²SCAN's energies, in the same gap, has (+2/+1) at 0.65 eV; (+1/0) at 2.30 eV; (0/−2) at 5.04 eV.", "At a charge of −2, it has 3 Si at 1.73 to 1.77 Å, where O had 2 Si at 1.61 Å, and lies 0.5 Å off the site, and one Si atom has moved 1.1 Å towards the defect's site. At a charge of 0, with two unpaired electrons and 82% of the atoms' spin on one C, it has 2 Si at 1.78 Å, where O had 2 Si at 1.61 Å. At a charge of +1, with one unpaired electron and 81% of the atoms' spin on one C, it has 1 O at 1.51 Å, where O had 2 Si at 1.61 Å (of which 2 Si are now 1.88 Å away), and lies 0.7 Å off the site, and one O atom has moved 0.8 Å towards the defect's site. At a charge of +2, it has 1 O at 1.38 Å, where O had 2 Si at 1.61 Å (of which 2 Si are now 1.93 to 1.96 Å away), and lies 0.7 Å off the site, and one O atom has moved 0.9 Å towards the defect's site.", "In the study in r²SCAN, the last hole at a charge of +2 is bound hardly more deeply, if at all, than one that traps itself in the perfect crystal, which gains 0.60 eV with its self-interaction avoided. So it may belong or pass to the host, and that charge may not be stable. HSE06 often makes so wide a gap too narrow, by a few tenths of an eV or, in the widest, by over 2 eV, so levels may lie further from one edge or both than is given, and one just inside the true gap may be missed.", "The remaining notes are on the crystal's structure and ground state.", "The crystal lies 14 meV per atom above another structure of this formula, a measured one (COD 9005017) in space group P3_221."], "on_the_method": {"known_error": "Only two deep acceptors' levels were checked, which were 0.06 and 0.13 eV deeper than measured."}}, "run_times": {"this_property": ["Our DFT code, r²SCAN single point (24 atoms, 40 k-points): 9 s on 4 vCPUs (Intel Xeon Platinum 8488C).", "Our DFT code, HSE06 single point with band energies (24 atoms, 3×3×3 k-mesh, bands at 1 k-point): 50 s on 16 vCPUs (Intel Xeon).", "Our DFT code, r²SCAN single point with band energies (24 atoms, 4×4×4 k-mesh, bands at 4 k-points): 15 s on 4 vCPUs (Intel Xeon 6975P-C).", "Our DFT code, r²SCAN DFPT Γ-point phonons, permittivity and Born charges with their ground state (24 atoms, 40 k-points, further k-points of its own for the field's response): 2.4 min on 4 vCPUs (Intel Xeon 6975P-C).", "pydefect, finite-size charge corrections, 22 runs: 2 s each on 4 vCPUs, summing to 44 s.", "Its runs, timed or not, include those on the perfect crystal, and the semilocal search for the defect's structures."]}}